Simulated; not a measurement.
{"material": "Mg on AlN(000-1)", "family": "contacts to nitride semiconductors", "design": {"semiconductor": "AlN", "face": "(000-1)", "contact": "Mg"}, "name": "Mg on AlN(000-1)", "semiconductor": "AlN", "semiconductor_face": "(000-1)", "contact": "Mg", "contact_structure": "hcp", "contact_space_group": "P6_3/mmc", "spin": "none, so any magnetic order is left out", "terminating_element": null, "segregated_element": null, "method": "Periodic cells of alternating semiconductor and contact, each with two interfaces and its own orientation of the contact, which takes the strain. The learned potential PET-MAD chose each cell's endings and arrangement. Our DFT code then relaxed all but the semiconductor's middle in r²SCAN (PAW, 480 eV). A barrier joins r²SCAN's Fermi level to the bulk's HSE06 band edges through the electrostatic potential in that middle, with spin–orbit coupling in the valence edge. It is the named face's, and the interface energy is the mean of that face's and the opposite one's. The interface energy is against the bulk semiconductor and the strained contact, whose strain energy is the learned potential's, at the chemical potentials given, which are in the middle of any range that is left free, and against the pure element for any added atoms. That with no reservoir has each cell at the potentials that favour it least, of those that the two crystals allow. A relaxation has settled once its forces are under 0.12 eV/Å and the next step promises under 0.03 eV, or once they are under 0.35 eV/Å and two steps have gained under 0.03 eV.", "check_against_measurements": {"summary": "This method failed its comparison with measurements on such contacts. Against published electron barriers of 13 contacts on GaN and AlN, it was 1.16 eV off (root mean square), though studies of n-type and p-type layers differ by more than that among themselves. Within one study, the difference between two contacts was 1.00 eV off, which is worse than the 0.42 eV of predicting none. AlGaN₂, BN, most compounds and interface energies are unchecked. That comparison came before the search was made to favour stoichiometric faces, and a rerun of most of its cases was still worse than predicting none. The calculated gaps of GaN and AlN are 3.15 and 5.61 eV, against a measured 3.43 (Liu et al., MRS Proceedings) and 6.02 (Physical Review B 82, 075208, 2010). So these values are this method's, and aren't known to be a real contact's.", "properties": {}}, "notes": ["on this polar face the barrier is rough, as the potential's slope in the semiconductor's middle is followed in a straight line to the face", "every interface is clean and at 0 K; the search lets the outer 3 to 4 Å of each crystal mix, which for a reactive metal can take up most or all of the contact, as that may be only 11 Å thick", "the search is short and can miss the lowest arrangement, and the barriers have no image lowering or band bending", "the k-mesh is shifted to leave out the zone's centre, so states at a band's very edge aren't sampled; a negative barrier means that the Fermi level lies in the band, and its size is rough", "VASP supplied the band edges' small steps from the k-mesh to the true extrema, and the spin–orbit shift", "in choosing the cells, any more or less N than a stoichiometric face has was priced at whichever end of the semiconductor's range of chemical potentials favours it least", "the search could add or remove outer atoms, so the element that meets the contact needn't be the one that usually ends this face"], "electron_barrier_eV": 1.34, "hole_barrier_eV": 4.27, "hse06_band_gap_eV": 5.61, "interface_energy_J_per_m2": 1.42, "interface_energy_with_no_reservoir_J_per_m2": 1.42, "values_are": "means over the cells", "cells_without_a_result": 0, "barrier_standard_error_eV": 0.16, "barrier_standard_error_is": "from the 0.27 eV by which such a contact's cells usually scatter", "chemical_potentials_against_the_elements_eV": {"Al": -1.63, "N": -1.63, "Mg": 0.0}, "cells": [{"contact_face": "(0001)", "contact_strains_percent": [-2.4, -2.4], "area_angstrom2": 25.1, "formula": "Al27Mg18N27", "electron_barrier_eV": 1.34, "hole_barrier_eV": 4.27, "interface_energy_J_per_m2": 1.36, "rough_electron_barrier_at_the_opposite_face_eV": 2.17, "k_mesh": [6, 6, 1], "largest_force_eV_per_angstrom": 0.044, "relaxation_settled": true, "thickest_mixed_layer_angstrom": 0.0, "contact_atoms": 18, "contact_atoms_over_3.6_angstrom_from_the_semiconductors": 12, "structure_from_the_learned_potential": {"lattice_angstrom": [[4.659, 2.69, 0.0], [-4.659, 2.69, 0.0], [-0.016, 1.773, 37.726]], "species": ["Mg", "Mg", "Mg", "Mg", "Mg", "Mg", "Al", "Al", "Al", "N", "N", "N", "Al", "Al", "Al", "N", "N", "N", "Al", "Al", "Al", "N", "N", "N", "Al", "Al", "Al", "N", "N", "N", "Al", "Al", "Al", "N", "N", "N", "Al", "Al", "Al", "N", "N", "N", "Al", "Al", "Al", "N", "N", "N", "Al", "Al", "Al", "N", "N", "N", "Al", "Al", "Al", "N", "N", "N", "Mg", "Mg", "Mg", "Mg", "Mg", "Mg", "Mg", "Mg", "Mg", "Mg", "Mg", "Mg"], "cartesian_positions_angstrom": [[1.566, 2.688, -15.373], [-1.54, 2.688, -15.373], [0.013, 5.378, -15.373], [-3.097, 3.582, -12.709], [0.009, 3.582, -12.709], [3.115, 3.582, -12.709], [-1.551, 2.689, -10.257], [4.66, 2.689, -10.257], [1.554, 2.689, -10.257], [0.001, 3.586, -9.664], [1.554, 0.896, -9.664], [3.107, 3.586, -9.664], [0.001, 3.586, -7.734], [-1.552, 0.897, -7.734], [1.554, 0.896, -7.734], [-1.552, 2.689, -7.18], [4.66, 2.689, -7.18], [1.554, 2.689, -7.18], [-1.552, 2.69, -5.26], [0.001, -0.0, -5.26], [1.554, 2.69, -5.259], [1.553, 0.896, -4.691], [-1.553, 0.896, -4.691], [0.0, 3.586, -4.691], [1.553, 0.897, -2.781], [-1.553, 0.897, -2.781], [0.0, 3.586, -2.781], [-1.553, 2.69, -2.193], [0.0, 0.0, -2.193], [1.553, 2.69, -2.193], [-1.553, 2.69, -0.294], [0.0, 0.0, -0.294], [1.553, 2.69, -0.294], [1.553, 0.897, 0.294], [-1.553, 0.897, 0.294], [0.0, 3.586, 0.294], [1.553, 0.897, 2.193], [-1.553, 0.897, 2.193], [0.0, 3.586, 2.193], [-1.553, 2.69, 2.781], [0.0, 0.0, 2.781], [1.553, 2.69, 2.781], [-1.552, 2.69, 4.662], [0.001, 0.0, 4.662], [1.554, 2.69, 4.662], [1.553, 0.896, 5.292], [-1.553, 0.896, 5.292], [0.0, 3.586, 5.292], [1.552, 0.897, 7.158], [-1.554, 0.897, 7.158], [-0.001, 3.587, 7.158], [-0.0, 0.0, 7.806], [1.552, 2.69, 7.806], [-1.553, 2.69, 7.806], [1.554, 2.691, 9.659], [0.002, 0.002, 9.659], [-1.552, 2.691, 9.659], [1.553, 0.898, 10.392], [-1.553, 0.898, 10.392], [-0.0, 3.588, 10.392], [0.002, 1.794, 11.995], [3.107, 1.794, 11.995], [-3.104, 1.794, 11.995], [1.558, 2.675, 14.504], [-1.548, 2.675, 14.504], [0.005, 5.365, 14.504], [0.002, 1.775, 17.113], [1.555, 4.465, 17.113], [-1.551, 4.465, 17.113], [-1.553, 2.671, 19.73], [-0.0, 5.361, 19.73], [1.553, 2.671, 19.73]]}, "structure_relaxed_in_r2scan": {"lattice_angstrom": [[4.659, 2.69, 0.0], [-4.659, 2.69, 0.0], [-0.014, 1.777, 37.768]], "species": ["Mg", "Mg", "Mg", "Mg", "Mg", "Mg", "Al", "Al", "Al", "N", "N", "N", "Al", "Al", "Al", "N", "N", "N", "Al", "Al", "Al", "N", "N", "N", "Al", "Al", "Al", "N", "N", "N", "Al", "Al", "Al", "N", "N", "N", "Al", "Al", "Al", "N", "N", "N", "Al", "Al", "Al", "N", "N", "N", "Al", "Al", "Al", "N", "N", "N", "Al", "Al", "Al", "N", "N", "N", "Mg", "Mg", "Mg", "Mg", "Mg", "Mg", "Mg", "Mg", "Mg", "Mg", "Mg", "Mg"], "cartesian_positions_angstrom": [[1.563, 2.706, -15.44], [-1.543, 2.706, -15.44], [0.01, 5.396, -15.44], [-3.1, 3.573, -12.799], [0.006, 3.573, -12.799], [3.112, 3.573, -12.799], [-1.552, 2.691, -10.295], [4.66, 2.691, -10.295], [1.554, 2.691, -10.295], [0.001, 3.587, -9.665], [1.554, 0.897, -9.665], [3.106, 3.587, -9.665], [0.0, 3.586, -7.763], [-1.552, 0.896, -7.763], [1.554, 0.896, -7.763], [-1.552, 2.69, -7.169], [4.659, 2.69, -7.169], [1.553, 2.69, -7.169], [-1.553, 2.69, -5.271], [0.0, -0.0, -5.271], [1.553, 2.69, -5.271], [1.553, 0.896, -4.678], [-1.553, 0.896, -4.678], [0.0, 3.586, -4.678], [1.553, 0.897, -2.781], [-1.553, 0.897, -2.781], [0.0, 3.586, -2.781], [-1.553, 2.69, -2.193], [0.0, 0.0, -2.193], [1.553, 2.69, -2.193], [-1.553, 2.69, -0.294], [0.0, 0.0, -0.294], [1.553, 2.69, -0.294], [1.553, 0.897, 0.294], [-1.553, 0.897, 0.294], [0.0, 3.586, 0.294], [1.553, 0.897, 2.193], [-1.553, 0.897, 2.193], [0.0, 3.586, 2.193], [-1.553, 2.69, 2.781], [0.0, 0.0, 2.781], [1.553, 2.69, 2.781], [-1.553, 2.689, 4.68], [0.0, -0.0, 4.679], [1.553, 2.689, 4.679], [1.553, 0.896, 5.276], [-1.553, 0.896, 5.276], [-0.0, 3.586, 5.276], [1.553, 0.896, 7.175], [-1.553, 0.896, 7.175], [0.0, 3.586, 7.175], [0.0, -0.001, 7.766], [1.553, 2.689, 7.766], [-1.553, 2.689, 7.766], [1.553, 2.688, 9.664], [0.0, -0.001, 9.664], [-1.553, 2.688, 9.664], [1.553, 0.895, 10.31], [-1.553, 0.895, 10.31], [0.0, 3.585, 10.31], [0.0, 1.789, 12.04], [3.106, 1.789, 12.04], [-3.106, 1.789, 12.04], [1.555, 2.676, 14.536], [-1.551, 2.676, 14.536], [0.002, 5.366, 14.536], [0.001, 1.789, 17.116], [1.554, 4.479, 17.116], [-1.552, 4.479, 17.116], [-1.554, 2.673, 19.716], [-0.001, 5.363, 19.716], [1.552, 2.673, 19.716]]}}, {"contact_face": "(10-10)", "contact_strains_percent": [4.4, -2.4], "area_angstrom2": 33.4, "formula": "Al36Mg20N36", "electron_barrier_eV": 1.28, "hole_barrier_eV": 4.33, "interface_energy_J_per_m2": 1.39, "rough_electron_barrier_at_the_opposite_face_eV": 2.15, "k_mesh": [6, 6, 1], "largest_force_eV_per_angstrom": 0.05, "relaxation_settled": true, "thickest_mixed_layer_angstrom": 0.0, "contact_atoms": 20, "contact_atoms_over_3.6_angstrom_from_the_semiconductors": 12, "structure_from_the_learned_potential": {"lattice_angstrom": [[6.212, 0.0, 0.0], [3.106, 5.38, 0.0], [-1.577, 0.871, 35.128]], "species": ["Mg", "Mg", "Mg", "Mg", "Mg", "Mg", "Al", "Al", "Al", "Al", "N", "N", "N", "N", "Al", "Al", "Al", "Al", "N", "N", "N", "N", "Al", "Al", "Al", "Al", "N", "N", "N", "N", "Al", "Al", "Al", "Al", "N", "N", "N", "N", "Al", "Al", "Al", "Al", "N", "N", "N", "N", "Al", "Al", "Al", "Al", "N", "N", "N", "N", "Al", "Al", "Al", "Al", "N", "N", "N", "N", "Al", "Al", "Al", "Al", "N", "N", "N", "N", "Al", "Al", "Al", "Al", "N", "N", "N", "N", "Mg", "Mg", "Mg", "Mg", "Mg", "Mg", "Mg", "Mg", "Mg", "Mg", "Mg", "Mg", "Mg", "Mg"], "cartesian_positions_angstrom": [[9.33, 5.377, -15.374], [4.671, 2.687, -15.374], [1.562, 0.892, -12.71], [6.221, 3.582, -12.71], [3.115, 3.582, -12.71], [4.668, 0.893, -12.71], [3.107, -0.001, -10.257], [7.766, 2.689, -10.257], [4.661, 2.689, -10.257], [0.002, -0.001, -10.256], [4.66, 0.896, -9.664], [3.107, 3.585, -9.664], [1.555, 0.896, -9.663], [6.213, 3.585, -9.664], [1.552, 0.896, -7.734], [4.659, 0.896, -7.734], [3.105, 3.586, -7.734], [6.211, 3.586, -7.734], [4.658, 2.689, -7.18], [6.212, -0.001, -7.179], [3.106, -0.0, -7.18], [1.553, 2.689, -7.18], [0.001, -0.0, -5.259], [7.765, 2.69, -5.26], [6.212, 5.38, -5.26], [4.66, 2.69, -5.259], [4.659, 0.896, -4.692], [6.212, 3.586, -4.691], [1.553, 0.896, -4.691], [3.106, 3.586, -4.692], [4.659, 0.897, -2.781], [6.212, 3.586, -2.781], [1.553, 0.897, -2.781], [3.106, 3.586, -2.781], [0.0, 0.0, -2.193], [7.765, 2.69, -2.193], [6.212, 5.38, -2.193], [4.659, 2.69, -2.193], [0.0, 0.0, -0.294], [7.765, 2.69, -0.294], [6.212, 5.38, -0.294], [4.659, 2.69, -0.294], [4.659, 0.897, 0.294], [6.212, 3.586, 0.294], [1.553, 0.897, 0.294], [3.106, 3.586, 0.294], [4.659, 0.897, 2.193], [6.212, 3.586, 2.193], [1.553, 0.897, 2.193], [3.106, 3.586, 2.193], [0.0, 0.0, 2.781], [7.765, 2.69, 2.781], [6.212, 5.38, 2.781], [4.659, 2.69, 2.781], [0.002, 0.001, 4.662], [7.766, 2.69, 4.662], [6.213, 5.38, 4.662], [4.66, 2.691, 4.662], [4.66, 0.897, 5.291], [6.212, 3.587, 5.292], [1.553, 0.897, 5.293], [3.106, 3.587, 5.291], [3.106, 3.587, 7.158], [4.659, 0.898, 7.158], [6.212, 3.587, 7.158], [1.554, 0.898, 7.16], [6.212, 0.0, 7.804], [4.66, 2.691, 7.806], [3.107, 0.0, 7.805], [7.765, 2.691, 7.805], [4.661, 2.692, 9.66], [9.321, 5.382, 9.659], [3.109, 0.003, 9.659], [1.556, 2.692, 9.659], [4.66, 0.898, 10.39], [3.106, 3.588, 10.39], [6.214, 3.589, 10.389], [1.555, 0.899, 10.39], [6.212, 1.794, 11.996], [4.659, 4.483, 11.996], [3.106, 1.794, 11.996], [7.765, 4.483, 11.996], [4.662, 2.674, 14.507], [0.003, -0.016, 14.507], [1.554, 2.673, 14.507], [3.107, -0.017, 14.507], [6.208, 1.769, 17.127], [4.655, 4.459, 17.127], [7.762, 4.459, 17.129], [3.103, 1.769, 17.129], [6.199, 3.557, 19.753], [1.54, 0.867, 19.753]]}, "structure_relaxed_in_r2scan": {"lattice_angstrom": [[6.212, 0.0, 0.0], [3.106, 5.38, 0.0], [-1.606, 0.855, 35.182]], "species": ["Mg", "Mg", "Mg", "Mg", "Mg", "Mg", "Al", "Al", "Al", "Al", "N", "N", "N", "N", "Al", "Al", "Al", "Al", "N", "N", "N", "N", "Al", "Al", "Al", "Al", "N", "N", "N", "N", "Al", "Al", "Al", "Al", "N", "N", "N", "N", "Al", "Al", "Al", "Al", "N", "N", "N", "N", "Al", "Al", "Al", "Al", "N", "N", "N", "N", "Al", "Al", "Al", "Al", "N", "N", "N", "N", "Al", "Al", "Al", "Al", "N", "N", "N", "N", "Al", "Al", "Al", "Al", "N", "N", "N", "N", "Mg", "Mg", "Mg", "Mg", "Mg", "Mg", "Mg", "Mg", "Mg", "Mg", "Mg", "Mg", "Mg", "Mg"], "cartesian_positions_angstrom": [[9.336, 5.385, -15.418], [4.677, 2.695, -15.418], [1.566, 0.901, -12.793], [6.225, 3.591, -12.793], [3.119, 3.59, -12.793], [4.672, 0.901, -12.793], [3.104, -0.001, -10.296], [7.763, 2.688, -10.296], [4.657, 2.688, -10.296], [-0.002, -0.001, -10.296], [4.657, 0.895, -9.666], [3.104, 3.585, -9.666], [1.551, 0.895, -9.666], [6.21, 3.585, -9.666], [1.552, 0.896, -7.764], [4.658, 0.896, -7.764], [3.105, 3.585, -7.764], [6.211, 3.586, -7.764], [4.658, 2.689, -7.17], [6.211, -0.001, -7.17], [3.105, -0.001, -7.17], [1.552, 2.689, -7.17], [-0.0, -0.0, -5.272], [7.765, 2.689, -5.272], [6.212, 5.379, -5.272], [4.659, 2.689, -5.272], [4.659, 0.896, -4.678], [6.212, 3.586, -4.678], [1.553, 0.896, -4.678], [3.106, 3.586, -4.678], [4.659, 0.897, -2.781], [6.212, 3.586, -2.781], [1.553, 0.897, -2.781], [3.106, 3.586, -2.781], [0.0, 0.0, -2.193], [7.765, 2.69, -2.193], [6.212, 5.38, -2.193], [4.659, 2.69, -2.193], [0.0, 0.0, -0.294], [7.765, 2.69, -0.294], [6.212, 5.38, -0.294], [4.659, 2.69, -0.294], [4.659, 0.897, 0.294], [6.212, 3.586, 0.294], [1.553, 0.897, 0.294], [3.106, 3.586, 0.294], [4.659, 0.897, 2.193], [6.212, 3.586, 2.193], [1.553, 0.897, 2.193], [3.106, 3.586, 2.193], [0.0, 0.0, 2.781], [7.765, 2.69, 2.781], [6.212, 5.38, 2.781], [4.659, 2.69, 2.781], [0.001, 0.0, 4.679], [7.766, 2.69, 4.679], [6.213, 5.38, 4.679], [4.66, 2.69, 4.679], [4.66, 0.897, 5.276], [6.213, 3.587, 5.275], [1.554, 0.897, 5.275], [3.107, 3.587, 5.276], [3.108, 3.588, 7.174], [4.661, 0.898, 7.174], [6.214, 3.587, 7.174], [1.555, 0.898, 7.174], [6.214, 0.001, 7.766], [4.661, 2.691, 7.766], [3.108, 0.001, 7.766], [7.768, 2.691, 7.766], [4.662, 2.691, 9.663], [9.321, 5.38, 9.663], [3.109, 0.001, 9.663], [1.556, 2.691, 9.663], [4.662, 0.898, 10.311], [3.11, 3.588, 10.311], [6.215, 3.588, 10.31], [1.556, 0.898, 10.31], [6.208, 1.786, 12.036], [4.656, 4.476, 12.036], [3.103, 1.786, 12.036], [7.761, 4.476, 12.036], [4.657, 2.676, 14.542], [-0.002, -0.013, 14.542], [1.55, 2.676, 14.542], [3.103, -0.014, 14.542], [6.19, 1.765, 17.149], [4.638, 4.455, 17.149], [7.744, 4.455, 17.15], [3.085, 1.766, 17.15], [6.177, 3.55, 19.762], [1.518, 0.86, 19.761]]}}, {"contact_face": "(0001)", "contact_strains_percent": [-2.4, -2.4], "area_angstrom2": 58.5, "formula": "Al63Mg41N63", "electron_barrier_eV": 1.41, "hole_barrier_eV": 4.2, "interface_energy_J_per_m2": 1.51, "rough_electron_barrier_at_the_opposite_face_eV": 2.24, "k_mesh": [4, 4, 1], "largest_force_eV_per_angstrom": 0.064, "relaxation_settled": true, "thickest_mixed_layer_angstrom": 0.0, "contact_atoms": 41, "contact_atoms_over_3.6_angstrom_from_the_semiconductors": 28, "structure_from_the_learned_potential": {"lattice_angstrom": [[6.212, 5.38, 0.0], [-7.765, 2.69, 0.0], [-3.94, 0.985, 37.891]], "species": ["Mg", "Mg", "Mg", "Mg", "Mg", "Mg", "Mg", "Mg", "Mg", "Mg", "Mg", "Mg", "Mg", "Mg", "Al", "Al", "Al", "Al", "Al", "Al", "Al", "N", "N", "N", "N", "N", "N", "N", "Al", "Al", "Al", "Al", "Al", "Al", "Al", "N", "N", "N", "N", "N", "N", "N", "Al", "Al", "Al", "Al", "Al", "Al", "Al", "N", "N", "N", "N", "N", "N", "N", "Al", "Al", "Al", "Al", "Al", "Al", "Al", "N", "N", "N", "N", "N", "N", "N", "Al", "Al", "Al", "Al", "Al", "Al", "Al", "N", "N", "N", "N", "N", "N", "N", "Al", "Al", "Al", "Al", "Al", "Al", "Al", "N", "N", "N", "N", "N", "N", "N", "Al", "Al", "Al", "Al", "Al", "Al", "Al", "N", "N", "N", "N", "N", "N", "N", "Al", "Al", "Al", "Al", "Al", "Al", "Al", "N", "N", "N", "N", "N", "N", "N", "Al", "Al", "Al", "Al", "Al", "Al", "Al", "N", "N", "N", "N", "N", "N", "N", "Mg", "Mg", "Mg", "Mg", "Mg", "Mg", "Mg", "Mg", "Mg", "Mg", "Mg", "Mg", "Mg", "Mg", "Mg", "Mg", "Mg", "Mg", "Mg", "Mg", "Mg", "Mg", "Mg", "Mg", "Mg", "Mg", "Mg"], "cartesian_positions_angstrom": [[3.792, 3.775, -15.597], [1.242, 5.584, -15.575], [-2.128, 1.495, -15.563], [0.872, 2.566, -15.481], [-4.526, 3.339, -15.469], [-1.609, 4.512, -15.48], [-1.177, 7.636, -15.472], [-3.065, 3.576, -12.748], [-6.21, 3.586, -12.746], [-1.565, 6.241, -12.746], [-0.013, 3.624, -12.74], [-1.506, 0.832, -12.69], [1.602, 6.333, -12.684], [3.045, 3.575, -12.682], [-1.552, 2.688, -10.26], [-3.105, 5.379, -10.26], [0.003, 5.379, -10.26], [-4.656, 2.696, -10.255], [-1.547, 8.063, -10.254], [1.547, 2.687, -10.255], [3.108, 5.379, -10.251], [-1.551, 6.273, -9.665], [3.104, 3.583, -9.665], [-1.548, 0.894, -9.664], [-3.103, 3.588, -9.664], [1.554, 6.279, -9.665], [-0.002, 3.586, -9.665], [-6.211, 3.585, -9.663], [-1.552, 6.275, -7.734], [-1.551, 0.896, -7.734], [1.553, 6.277, -7.734], [-0.0, 3.587, -7.735], [-3.105, 3.587, -7.734], [3.106, 3.585, -7.734], [-6.211, 3.586, -7.733], [3.107, 5.379, -7.182], [1.553, 2.689, -7.18], [-3.105, 5.379, -7.18], [-1.552, 2.689, -7.18], [-4.658, 2.69, -7.18], [0.001, -0.001, -7.18], [0.001, 5.379, -7.18], [-4.658, 2.69, -5.259], [-3.105, 5.379, -5.259], [-1.552, 2.69, -5.259], [0.001, 5.379, -5.259], [0.001, -0.0, -5.259], [1.554, 2.69, -5.259], [3.107, 5.379, -5.26], [-6.212, 3.586, -4.692], [3.106, 3.586, -4.692], [-3.106, 3.586, -4.691], [-1.553, 6.275, -4.691], [-1.553, 0.896, -4.692], [0.0, 3.586, -4.691], [1.553, 6.276, -4.692], [-6.212, 3.586, -2.781], [3.106, 3.586, -2.781], [-3.106, 3.586, -2.781], [-1.553, 6.276, -2.781], [-1.553, 0.897, -2.781], [0.0, 3.586, -2.781], [1.553, 6.276, -2.781], [-4.659, 2.69, -2.193], [-3.106, 5.38, -2.193], [-1.553, 2.69, -2.193], [0.0, 5.38, -2.193], [0.0, 0.0, -2.193], [1.553, 2.69, -2.193], [3.106, 5.38, -2.193], [-4.659, 2.69, -0.294], [-3.106, 5.38, -0.294], [-1.553, 2.69, -0.294], [0.0, 5.38, -0.294], [0.0, 0.0, -0.294], [1.553, 2.69, -0.294], [3.106, 5.38, -0.294], [-6.212, 3.586, 0.294], [3.106, 3.586, 0.294], [-3.106, 3.586, 0.294], [-1.553, 6.276, 0.294], [-1.553, 0.897, 0.294], [0.0, 3.586, 0.294], [1.553, 6.276, 0.294], [-6.212, 3.586, 2.193], [3.106, 3.586, 2.193], [-3.106, 3.586, 2.193], [-1.553, 6.276, 2.193], [-1.553, 0.897, 2.193], [0.0, 3.586, 2.193], [1.553, 6.276, 2.193], [-4.659, 2.69, 2.781], [-3.106, 5.38, 2.781], [-1.553, 2.69, 2.781], [0.0, 5.38, 2.781], [0.0, 0.0, 2.781], [1.553, 2.69, 2.781], [3.106, 5.38, 2.781], [-4.661, 2.69, 4.664], [-3.103, 5.383, 4.664], [-1.55, 2.687, 4.664], [0.003, 5.379, 4.664], [0.001, 0.0, 4.662], [1.553, 2.692, 4.664], [3.105, 5.378, 4.664], [-6.216, 3.589, 5.291], [3.106, 3.586, 5.294], [-3.106, 3.586, 5.273], [-1.548, 6.278, 5.291], [-1.553, 0.891, 5.291], [0.0, 3.587, 5.294], [1.554, 6.276, 5.294], [-3.106, 3.587, 7.134], [-1.538, 6.276, 7.161], [-6.22, 3.6, 7.161], [-1.561, 0.884, 7.161], [-0.002, 3.587, 7.166], [3.106, 3.586, 7.167], [1.553, 6.277, 7.167], [-1.566, 2.678, 7.776], [-3.09, 5.374, 7.777], [-4.663, 2.707, 7.777], [1.55, 2.697, 7.818], [-0.0, 0.0, 7.819], [3.101, 5.374, 7.819], [0.007, 5.378, 7.819], [-1.576, 2.676, 9.622], [-3.08, 5.367, 9.622], [-4.657, 2.719, 9.623], [-7.763, 2.691, 9.675], [1.547, 2.746, 9.688], [3.063, 5.347, 9.689], [0.054, 5.359, 9.689], [3.165, 3.547, 10.354], [-0.064, 3.556, 10.354], [1.558, 6.348, 10.355], [-3.105, 3.587, 10.381], [-6.216, 3.611, 10.412], [-1.571, 0.882, 10.412], [-1.53, 6.269, 10.412], [-1.495, 4.508, 11.895], [-4.716, 4.526, 11.897], [-3.113, 1.729, 11.897], [4.597, 4.401, 11.918], [-0.039, 1.888, 11.916], [0.1, 7.162, 11.916], [1.549, 4.484, 14.066], [-3.731, 5.291, 14.528], [-1.324, 3.271, 14.53], [-4.278, 2.199, 14.528], [1.173, 1.389, 14.534], [4.413, 5.707, 14.535], [-0.947, 6.355, 14.53], [0.891, 6.126, 17.07], [3.308, 4.232, 17.077], [-2.445, 1.922, 17.14], [-2.002, 4.991, 17.126], [-7.769, 2.693, 17.121], [0.458, 3.09, 17.077], [-4.884, 3.84, 17.135], [-4.228, 2.17, 19.753], [4.434, 5.629, 19.752], [-1.331, 3.327, 19.745], [-0.89, 6.404, 19.707], [1.091, 1.423, 19.739], [1.571, 4.482, 19.713], [-3.781, 5.231, 19.735]]}, "structure_relaxed_in_r2scan": {"lattice_angstrom": [[6.212, 5.38, 0.0], [-7.765, 2.69, 0.0], [-3.888, 0.948, 38.0]], "species": ["Mg", "Mg", "Mg", "Mg", "Mg", "Mg", "Mg", "Mg", "Mg", "Mg", "Mg", "Mg", "Mg", "Mg", "Al", "Al", "Al", "Al", "Al", "Al", "Al", "N", "N", "N", "N", "N", "N", "N", "Al", "Al", "Al", "Al", "Al", "Al", "Al", "N", "N", "N", "N", "N", "N", "N", "Al", "Al", "Al", "Al", "Al", "Al", "Al", "N", "N", "N", "N", "N", "N", "N", "Al", "Al", "Al", "Al", "Al", "Al", "Al", "N", "N", "N", "N", "N", "N", "N", "Al", "Al", "Al", "Al", "Al", "Al", "Al", "N", "N", "N", "N", "N", "N", "N", "Al", "Al", "Al", "Al", "Al", "Al", "Al", "N", "N", "N", "N", "N", "N", "N", "Al", "Al", "Al", "Al", "Al", "Al", "Al", "N", "N", "N", "N", "N", "N", "N", "Al", "Al", "Al", "Al", "Al", "Al", "Al", "N", "N", "N", "N", "N", "N", "N", "Al", "Al", "Al", "Al", "Al", "Al", "Al", "N", "N", "N", "N", "N", "N", "N", "Mg", "Mg", "Mg", "Mg", "Mg", "Mg", "Mg", "Mg", "Mg", "Mg", "Mg", "Mg", "Mg", "Mg", "Mg", "Mg", "Mg", "Mg", "Mg", "Mg", "Mg", "Mg", "Mg", "Mg", "Mg", "Mg", "Mg"], "cartesian_positions_angstrom": [[3.788, 3.793, -15.644], [1.244, 5.601, -15.632], [-2.132, 1.498, -15.62], [0.871, 2.573, -15.545], [-4.53, 3.357, -15.534], [-1.604, 4.505, -15.54], [-1.179, 7.64, -15.538], [-3.061, 3.559, -12.824], [-6.22, 3.568, -12.824], [-1.578, 6.222, -12.829], [-0.026, 3.619, -12.82], [-1.511, 0.801, -12.784], [1.602, 6.321, -12.762], [3.031, 3.551, -12.772], [-1.555, 2.69, -10.297], [-3.109, 5.384, -10.3], [0.002, 5.38, -10.299], [-4.656, 2.689, -10.29], [-1.554, 8.07, -10.295], [1.549, 2.689, -10.289], [3.104, 5.381, -10.294], [-1.552, 6.277, -9.67], [3.104, 3.588, -9.666], [-1.554, 0.898, -9.665], [-3.106, 3.591, -9.668], [1.552, 6.276, -9.66], [-0.002, 3.585, -9.666], [-6.21, 3.585, -9.668], [-1.552, 6.276, -7.767], [-1.553, 0.897, -7.764], [1.554, 6.276, -7.761], [-0.0, 3.586, -7.764], [-3.104, 3.588, -7.765], [3.106, 3.587, -7.764], [-6.21, 3.586, -7.764], [3.107, 5.379, -7.168], [1.553, 2.689, -7.17], [-3.105, 5.38, -7.17], [-1.553, 2.69, -7.169], [-4.657, 2.691, -7.169], [0.001, -0.0, -7.17], [0.0, 5.379, -7.169], [-4.658, 2.69, -5.272], [-3.105, 5.38, -5.272], [-1.553, 2.69, -5.271], [0.0, 5.38, -5.271], [0.001, -0.0, -5.272], [1.553, 2.69, -5.272], [3.107, 5.38, -5.271], [-6.211, 3.586, -4.678], [3.106, 3.586, -4.678], [-3.105, 3.587, -4.678], [-1.552, 6.276, -4.678], [-1.552, 0.897, -4.678], [0.0, 3.586, -4.678], [1.553, 6.276, -4.678], [-6.212, 3.586, -2.781], [3.106, 3.586, -2.781], [-3.106, 3.586, -2.781], [-1.553, 6.276, -2.781], [-1.553, 0.897, -2.781], [0.0, 3.586, -2.781], [1.553, 6.276, -2.781], [-4.659, 2.69, -2.193], [-3.106, 5.38, -2.193], [-1.553, 2.69, -2.193], [0.0, 5.38, -2.193], [0.0, 0.0, -2.193], [1.553, 2.69, -2.193], [3.106, 5.38, -2.193], [-4.659, 2.69, -0.294], [-3.106, 5.38, -0.294], [-1.553, 2.69, -0.294], [0.0, 5.38, -0.294], [0.0, 0.0, -0.294], [1.553, 2.69, -0.294], [3.106, 5.38, -0.294], [-6.212, 3.586, 0.294], [3.106, 3.586, 0.294], [-3.106, 3.586, 0.294], [-1.553, 6.276, 0.294], [-1.553, 0.897, 0.294], [0.0, 3.586, 0.294], [1.553, 6.276, 0.294], [-6.212, 3.586, 2.193], [3.106, 3.586, 2.193], [-3.106, 3.586, 2.193], [-1.553, 6.276, 2.193], [-1.553, 0.897, 2.193], [0.0, 3.586, 2.193], [1.553, 6.276, 2.193], [-4.659, 2.69, 2.781], [-3.106, 5.38, 2.781], [-1.553, 2.69, 2.781], [0.0, 5.38, 2.781], [0.0, 0.0, 2.781], [1.553, 2.69, 2.781], [3.106, 5.38, 2.781], [-4.662, 2.691, 4.679], [-3.104, 5.383, 4.68], [-1.552, 2.688, 4.68], [0.002, 5.38, 4.679], [-0.0, 0.001, 4.676], [1.552, 2.693, 4.679], [3.104, 5.379, 4.679], [-6.217, 3.591, 5.275], [3.105, 3.587, 5.278], [-3.106, 3.587, 5.261], [-1.548, 6.28, 5.275], [-1.554, 0.891, 5.276], [-0.001, 3.588, 5.278], [1.553, 6.277, 5.278], [-3.107, 3.588, 7.151], [-1.539, 6.279, 7.174], [-6.221, 3.6, 7.174], [-1.56, 0.886, 7.175], [-0.001, 3.587, 7.181], [3.106, 3.588, 7.18], [1.552, 6.278, 7.18], [-1.564, 2.68, 7.74], [-3.091, 5.38, 7.739], [-4.665, 2.705, 7.742], [1.552, 2.696, 7.78], [-0.001, 0.002, 7.785], [3.1, 5.378, 7.781], [0.005, 5.379, 7.78], [-1.577, 2.68, 9.624], [-3.084, 5.37, 9.623], [-4.66, 2.716, 9.626], [-7.767, 2.691, 9.684], [1.55, 2.738, 9.691], [3.064, 5.356, 9.694], [0.042, 5.358, 9.691], [3.159, 3.556, 10.286], [-0.054, 3.556, 10.284], [1.551, 6.34, 10.29], [-3.108, 3.591, 10.282], [-6.212, 3.609, 10.341], [-1.574, 0.89, 10.338], [-1.535, 6.267, 10.336], [-1.516, 4.522, 11.956], [-4.712, 4.485, 11.952], [-3.09, 1.731, 11.964], [4.572, 4.368, 11.977], [-0.061, 1.91, 11.968], [0.121, 7.152, 11.968], [1.54, 4.479, 14.028], [-3.735, 5.287, 14.574], [-1.338, 3.249, 14.562], [-4.284, 2.188, 14.581], [1.168, 1.389, 14.581], [4.404, 5.696, 14.574], [-0.945, 6.332, 14.574], [0.887, 6.139, 17.104], [3.3, 4.235, 17.109], [-2.444, 1.925, 17.182], [-2.011, 4.992, 17.173], [-7.776, 2.687, 17.154], [0.45, 3.098, 17.106], [-4.886, 3.85, 17.18], [-4.212, 2.165, 19.79], [4.45, 5.62, 19.78], [-1.315, 3.321, 19.773], [-0.867, 6.391, 19.743], [1.11, 1.405, 19.784], [1.592, 4.468, 19.74], [-3.763, 5.222, 19.769]]}}], "run_times": ["structure search with the learned potential PET-MAD, 3 runs (72 to 167 atoms): 432 to 619 s each on 16 vCPUs (AMD EPYC).", "r²SCAN relaxation in our DFT code, 3 runs (72 to 167 atoms): 85 to 109 s each on 16 vCPUs (AMD EPYC).", "r²SCAN single point in our DFT code (72 atoms): 128 s on 16 vCPUs (Intel Xeon).", "r²SCAN single point in our DFT code, 2 runs (92 to 167 atoms): 65 to 161 s each on 16 vCPUs (AMD EPYC)."]}